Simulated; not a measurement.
{"formula": "LiCrSnCl6", "space_group": "P-31c", "property": "refractive index and optical absorption", "method": {"name": "r²SCAN+U by independent particles, moved to HSE06's gap, without excitons, local fields, phonons or spin–orbit coupling", "program": "dft", "known_error": "We have no test on magnets, and in our tests on 54 other crystals with direct gaps over 1.2 eV, it missed the refractive index measured below the gap by 3% on average."}, "notes": ["In a magnet one shift for all transitions is crude, and those within an ion's own shell, which colour many such crystals, are missing.", "The onsets share the error of HSE06's gap. In our tests on 44 magnetic insulators of 3d metals, HSE06 missed the measured gap, mostly an edge of absorption, by 0.7 eV on average, and was usually too wide.", "The remaining notes are on the crystal's structure and ground state.", "In our tests on five chlorides and bromides, the gap in r²SCAN with a U was up to 1.5 eV too narrow.", "r²SCAN+U can choose the wrong magnetic order, or give one to a crystal that really has none."], "caution": "Some of these results are doubtful; see the notes after them.", "values": {"refractive_index_at_long_wavelengths": 2.07, "electronic_permittivity": 4.3, "refractive_index_at_589_nm": 2.22, "refractive_index_at_589_nm_by_polarisation": {"across c": 2.21, "along c": 2.25}, "birefringence_at_long_wavelengths": 0.031, "birefringence_at_589_nm": 0.05, "abbe_number": null, "onset_of_direct_absorption_at_1_per_μm_eV": 2.49, "onset_above_band_gap_eV": 0.13, "onset_of_direct_absorption_at_10_per_μm_eV": 2.78, "direct_absorption_at_589_nm_per_μm": 0, "efficiency_of_an_ideal_solar_cell_0.5_μm_thick_by_direct_absorption_percent": 12.0}, "structure": {"cell": {"a": 6.373, "c": 12.058}, "sites": [["Li", "2c", "1/3", "2/3", 0.25], ["Cr", "2d", "2/3", "1/3", 0.25], ["Sn", "2b", 0, 0, 0], ["Cl", "12i", 0.02, 0.3729, 0.6371]], "relaxed_in": "r²SCAN+U (U = 1 eV on Cr)", "starting_structure": "a calculated one from the Alexandria database"}, "ground_state": {"method": "r²SCAN+U", "program": "dft", "energy_above_hull_meV_per_atom": 35, "magnetic_order": "antiferromagnetic"}, "notes_on_the_results": {"notes": ["Every transition is moved up by 0.78 eV, which makes the least direct gap 2.37 eV, as in HSE06. The band gap in HSE06 is 2.35 eV, and without phonons nothing is absorbed between the two.", "The transition across r²SCAN+U's least direct gap is weak: its Kane energy 2|p|²/m is 0.23 eV, as a mean over polarisations (0.34 across c and 0.00 along c). The first transition at that point whose mean Kane energy is 1 eV or more lies 1.80 eV higher.", "Some polarisation reaches 1 per μm at 2.41 eV, and at 2.66 eV all of them do, a spread of 0.24 eV. By axis, it is first reached at 2.45 eV across c and 2.65 eV along c.", "Up to 9 eV, the mean ε₂, smoothed by 0.1 eV, has peaks of 2.2 at 3.0 eV, 3.8 at 4.4 eV, 6.5 at 5.9 eV and 3.9 at 7.1 eV.", "The mean index rises by 0.2184 from 656 to 486 nm, for an Abbe number of 5.6, which doesn't count, since the crystal absorbs at or near those wavelengths.", "Sunlight (AM1.5G) offers 8.2 mA/cm² above the band gap of 2.35 eV, of which a film 500 nm thick on a mirror, with no reflection at its front, absorbs 6.4. With only the radiative loss of a perfect absorber with that gap, a film's efficiency would be 12.0%.", "The order of its spins splits polarisations that the given structure makes alike, so the spread of the onsets is unsure, and the birefringence may owe something to that order."]}, "run_times": {"this_property": ["HSE06 single point with band energies (36 atoms, 8 k-points, bands at 7 k-points, spin-polarised): 2.2 min on 32 vCPUs (Intel Xeon).", "r²SCAN+U single point with independent-particle optics (36 atoms, 54 k-points, 322 bands, k·p interpolation between the k-points, spin-polarised): 4.0 min on 16 vCPUs (Intel Xeon).", "r²SCAN+U single point with independent-particle optics (36 atoms, 54 k-points, 1 k-point for the optics, 81 empty bands, spin-polarised): 2.8 min on 16 vCPUs (Intel Xeon).", "Together these used 3.0 vCPU-hours."]}}